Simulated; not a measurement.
{"formula": "Sr8In", "space_group": "I4/mmm", "property": "electric field gradients and quadrupole couplings", "method": {"name": "r²SCAN", "program": "dft", "known_error": "In our tests on 74 crystals, 83 quadrupole couplings of various elements lay typically 10% from the measured ones, and within 25% four times in five, though small ones can be far off."}, "notes": ["The gradients are for atoms at rest. Vzz is the tensor's principal value of largest size. A coupling is the size of eQVzz/h, for the isotope's tabulated quadrupole moment Q (Stone, IAEA, INDC(NDS)-0833, 2021). A site's number counts its element's sites in the structure's order.", "Spin–orbit coupling is left out, which can move the gradients at and beside In. In our tests it moved some heavy elements' by next to nothing, and Bi's in Bi₂Se₃ by over half."], "caution": "Some of these results are doubtful; see the notes after them.", "structure": {"cell": {"a": 12.331, "c": 5.757}, "sites": [["Sr", "8h", 0.3465, 0.3465, 0], ["Sr", "8i", 0.3205, 0, 0], ["In", "2a", 0, 0, 0]], "relaxed_in": "r²SCAN", "starting_structure": "a calculated one from the Alexandria database"}, "values": {"sites": {"Sr1": {"Vzz_1e21_V_per_m2": 2.47, "asymmetry": 0.01, "isotope": "87Sr", "quadrupole_coupling_size_MHz": 18.2, "highest_NQR_line_MHz": 3.04}, "Sr2": {"Vzz_1e21_V_per_m2": 0.87, "asymmetry": 0.01, "isotope": "87Sr", "quadrupole_coupling_size_MHz": 6.44, "highest_NQR_line_MHz": 1.07}, "In": {"Vzz_1e21_V_per_m2": -6.68, "asymmetry": 0.0, "Vzz_axis": "along c", "isotope": "115In", "quadrupole_coupling_size_MHz": 125, "highest_NQR_line_MHz": 20.8}}}, "ground_state": {"method": "r²SCAN", "program": "dft", "energy_above_hull_meV_per_atom": 84, "magnetic_order": "none"}, "notes_on_the_results": {"notes": ["By Löwdin's projections, In's p orbital along the axis of Vzz holds 0.93 electrons, and the two across it 0.84 each on average. These counts move charge from anions to cations, so they compare only between sites with like neighbours, and to about 0.03 electron. In our tests an imbalance of under 0.2 electron followed the gradient poorly.", "At Sr1 and Sr2, a coarser mesh of k-points may change the gradient by up to a quarter, or by 0.04 × 10²¹ V/m² where it is small.", "The remaining notes are on the crystal's structure and ground state.", "Started from a learned potential's guess instead, DFT relaxes the crystal into another form, with space group I4/mmm and 50.03 Å³ per atom, which is 21 meV per atom lower, and which the energy above the hull doesn't count."]}, "run_times": {"this_property": ["r²SCAN single point with electric field gradients, 2 runs (9 atoms): 12 s (1,029 k-points) and 13 s (648 k-points) on 16 vCPUs (AMD EPYC).", "r²SCAN single point (9 atoms, 192 k-points): 23 s on 4 vCPUs (AMD EPYC).", "Together these used 8.2 vCPU-minutes."]}}